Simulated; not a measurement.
{"formula": "Rb3Pm2TmSe6", "space_group": "C2/m", "property": "refractive index and optical absorption", "method": {"name": "r²SCAN+rVV10 by independent particles, moved to HSE06's gap, without excitons, local fields, phonons or spin–orbit coupling", "program": "our DFT code", "known_error": "We have no test with 4f electrons held in the core, and in our tests on 54 other crystals with direct gaps over 1.2 eV, it missed the refractive index measured below the gap by 3% on average."}, "notes": ["The 4f electrons of Pm and Tm are held in the core, so every transition from or to them is missing, and the real crystal can absorb light below these onsets.", "The onsets share the error of HSE06's gap. In our tests on six semiconductors with 4f electrons in the core, HSE06's gap was narrower than the measured one, mostly an edge of absorption, by 0.35 eV on average and by up to 0.6.", "Coordinates of k are in the reciprocal axes of the conventional cell.", "The remaining notes are on the crystal's structure and ground state.", "Pm and Tm are calculated as trivalent, with their 4f electrons held in the core, so those moments and levels are left out. Their PAW files are pslibrary's, regenerated with an added f projector that was set by agreement with VASP.", "Tm's empty 4f level may really lie below the conduction band, and narrow the gap.", "The gap in r²SCAN+rVV10 is usually too narrow, unless a real 4f level lies inside it."], "values": {"refractive_index_at_long_wavelengths": 2.27, "electronic_permittivity": 5.16, "refractive_index_at_589_nm": 2.42, "refractive_index_at_589_nm_by_polarisation": {"perpendicular to the ab plane": 2.31, "along b": 2.47, "along a": 2.47}, "birefringence_at_long_wavelengths": 0.116, "birefringence_at_589_nm": 0.162, "abbe_number": 11, "onset_of_direct_absorption_at_1_per_μm_eV": 3.35, "onset_above_band_gap_eV": 0.68, "onset_of_direct_absorption_at_10_per_μm_eV": 3.46, "direct_absorption_at_589_nm_per_μm": 0, "efficiency_of_an_ideal_solar_cell_0.5_μm_thick_by_direct_absorption_percent": 1.6}, "structure": {"cell": {"a": 7.359, "b": 12.747, "c": 8.274, "beta": 107.26}, "sites": [["Rb", "2a", 0, 0, 0], ["Rb", "4g", 0, 0.3309, 0], ["Pm", "4h", 0, 0.1664, 0.5], ["Tm", "2d", 0, 0.5, 0.5], ["Se", "4i", 0.2434, 0, 0.7003], ["Se", "8j", 0.2282, 0.3382, 0.6994]], "relaxed_in": "r²SCAN+rVV10", "starting_structure": "a calculated one from the Alexandria database"}, "ground_state": {"method": "r²SCAN+rVV10", "program": "our DFT code", "energy_above_hull_meV_per_atom": 4, "magnetic_order_without_4f_moments": "none"}, "notes_on_the_results": {"notes": ["Every transition is moved up by 0.52 eV, which makes the least direct gap 3.14 eV, as in HSE06. The band gap in HSE06 is 2.67 eV, and without phonons nothing is absorbed between the two.", "The transition across r²SCAN+rVV10's least direct gap, at a point near k = (0.5, 0.39, −0.47), is forbidden or nearly so: its Kane energy 2|p|²/m is under 0.01 eV. The first transition at that point whose mean Kane energy is 1 eV or more lies 0.26 eV higher.", "The polarisations' onsets lie close together: their spread, from where one reaches 1 per μm to where all do, is 0.05 eV.", "Up to 10 eV, the mean ε₂, smoothed by 0.1 eV, has peaks of 8.4 at 4.0 eV and 7.9 at 6.6 eV.", "Sunlight (AM1.5G) offers 4.3 mA/cm² above the band gap of 2.67 eV, of which a film 500 nm thick on a mirror, with no reflection at its front, absorbs 0.8 by direct transitions. With only the radiative loss of a perfect absorber with that gap, a film's efficiency would be 1.6%. With so indirect a gap a real film also absorbs with a phonon's help, as silicon does, and could be far more efficient."]}, "run_times": {"this_property": ["Our DFT code, HSE06 single point with band energies (12 atoms, 3×3×3 k-mesh, bands at 6 k-points): 2.8 min on 16 vCPUs (Intel Xeon).", "Our DFT code, r²SCAN+rVV10 single point with independent-particle optics (12 atoms, 48 k-points, 158 bands, k·p interpolation between the k-points): 3.5 min on 4 vCPUs (Intel Xeon).", "Our DFT code, r²SCAN+rVV10 single point with independent-particle optics (12 atoms, 48 k-points, 1 k-point for the optics, 43 empty bands): 70 s on 4 vCPUs (Intel Xeon).", "Together these used 64 vCPU-minutes."]}}